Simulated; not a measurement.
{"formula": "Ba5Bi3O11", "space_group": "Amm2", "property": "relaxed structure and formation energy", "method": {"name": "r²SCAN", "program": "dft", "known_error": "On oxides and halides in our tests, it missed measured formation enthalpies by 0.07 eV per atom and volumes by 1% on average. Its competing phases and elements may have used any of our builds. Put on one zero, their energies agreed within 0.13 meV per atom in nine of ten, but about one magnetic run in fifty ended in another state."}, "notes": ["The values with spin–orbit coupling rest on a further run, with no atom moved and the spins started along c. All the others leave it out. In our tests on four compounds of Pb, formation energies lay 0.12 eV per atom below measured enthalpies on average without the coupling, and 0.03 below with it.", "The hull is built from a list of measured and predicted phases of these elements, in the same method. Most of those were relaxed by a learned potential and then loosely by DFT, which in a few left the potential's cell as it was.", "Without spin–orbit coupling, which lowers free atoms of Tl, Pb, Bi and Po, the cohesive energy is too high.", "A label such as Ba1 counts that element's sites, in the structure's order.", "The formation energy is relative to bcc Ba, rhombohedral Bi and O₂ molecules.", "Our list of phases has no other structure of this formula, so none was compared.", "The relaxed crystal is itself among the listed phases, one from the Materials Project.", "Without a U, r²SCAN can turn an insulating oxide or halide with moments into a metal.", "r²SCAN can give a metal moments that are too large, or that the real one lacks, and can choose the wrong order."], "caution": "Some of these results are doubtful; see the notes after them.", "structure": {"cell": {"a": 9.127, "b": 8.747, "c": 8.791}, "sites": [["Ba", "2a", 0, 0, 0], ["Ba", "8f", 0.2741, 0.2527, 0.2702], ["Bi", "2a", 0, 0, 0.4893], ["Bi", "2b", 0.5, 0, 0.0188], ["Bi", "2b", 0.5, 0, 0.5112], ["O", "2a", 0, 0, 0.7257], ["O", "2b", 0.5, 0, 0.2585], ["O", "2b", 0.5, 0, 0.7769], ["O", "4c", 0.25, 0, 0.4856], ["O", "4c", 0.2698, 0, 0.0279], ["O", "4d", 0, 0.2136, 0.3656], ["O", "4e", 0.5, 0.2415, 0.0106]], "relaxed_in": "r²SCAN", "before_relaxation": {"source": "a calculated one from the Alexandria database", "space_group": "Amm2", "cell": {"a": 9.192, "b": 8.893, "c": 9.037}, "sites": [["Ba", "2a", 0, 0, 0], ["Ba", "8f", 0.2793, 0.239, 0.2831], ["Bi", "2a", 0, 0, 0.4994], ["Bi", "2b", 0.5, 0, 0.034], ["Bi", "2b", 0.5, 0, 0.5303], ["O", "2a", 0, 0, 0.7299], ["O", "2b", 0.5, 0, 0.2806], ["O", "2b", 0.5, 0, 0.7879], ["O", "4c", 0.2478, 0, 0.4941], ["O", "4c", 0.2635, 0, 0.0664], ["O", "4d", 0, 0.2086, 0.3772], ["O", "4e", 0.5, 0.2465, 0.0254]]}}, "values": {"formation_energy_eV_per_atom": -2.101, "energy_above_hull_meV_per_atom": 75, "cohesive_energy_eV_per_atom": 4.64, "band_gap_eV": 0.0, "states_at_fermi_level_per_eV_per_atom": 0.03, "unenhanced_sommerfeld_coefficient_mJ_per_K2_per_mol_of_atoms": 0.06, "density_g_per_cm3": 7.05, "volume_Å3_per_atom": 18.47, "magnetic_order": "antiferromagnetic", "kind_of_order_is_decided_in_this_method": true, "net_moment_μB_per_formula_unit": 0.0, "formation_energy_with_spin_orbit_eV_per_atom": -2.029, "band_gap_with_spin_orbit_eV": 0.0, "states_at_fermi_level_with_spin_orbit_per_eV_per_atom": 0.02, "dimensions_of_bonding": 3, "is_polar": true, "nearest_neighbours_Å": {"Bi–O": 2.08, "Ba–O": 2.41}, "neighbours": {"Ba1": "5 O (1 at 2.41, 2 at 2.47 and 2 at 2.77 Å)", "Ba2": "10 O at 2.66 to 3.33 Å", "Bi1": "5 O (1 at 2.08, 2 at 2.16 and 2 at 2.28 Å) [BiO₅ trigonal bipyramid]", "Bi2": "6 O (2 at 2.10, 3 at 2.11 and 1 at 2.13 Å) [BiO₆ octahedron]", "Bi3": "6 O at 2.22 to 2.34 Å [BiO₆ octahedron, angles 84 to 96°]", "O1 and O5": "1 Bi at 2.08 to 2.10 Å and 5 Ba (1 at 2.41 to 2.47 and 4 at 3.07 to 3.33 Å)", "O2, O3 and O7": "2 Bi at 2.11 to 2.34 Å (178 to 180° apart) and 4 Ba at 2.95 to 3.08 Å", "O4": "2 Bi at 2.28 and 2.29 Å (174° apart) and 4 Ba (2 at 2.92 and 2 at 3.32 Å)", "O6": "1 Bi at 2.16 Å and 3 Ba (2 at 2.66 and 1 at 2.77 Å)"}, "shortest_distances_of_other_pairs_Å": {"Ba–Bi": 3.69, "Ba–Ba": 3.88}, "lowest_mixture_of_other_formulas": [{"formula": "Ba3Bi2O7", "space_group": "P2_1/m", "share_of_atoms": 0.632, "formation_energy_eV_per_atom": -2.144, "structure_is_by_analogy": true}, {"formula": "Ba2BiO4", "space_group": "P1", "share_of_atoms": 0.368, "formation_energy_eV_per_atom": -2.232, "structure_is_by_analogy": true}], "energy_above_that_mixture_meV_per_atom": 75}, "notes_on_the_results": {"notes": ["DFT reaches this structure both by itself and after a learned potential has taken the relaxation's first steps. No distortion of lower symmetry was looked for, except any that an order of spins or orbitals brings, so the crystal may be unstable against one.", "The states at the Fermi level are averaged over about 0.1 eV. Its bands overlap so little that this average may be what gives it most of them, so they and the Sommerfeld coefficient are only rough.", "Through its 5 O, Ba1 shares faces with 4 Ba, and corners with 4 Ba (Ba–O–Ba 95°) and 5 Bi. Through its 10 O, Ba2 shares faces with 6 Ba and 4 Bi, edges with 1 Ba and 2 Bi, and corners with 10 Ba. Through its 5 O, Bi1 shares edges with 8 Ba, and corners with 3 Ba and 2 Bi (Bi–O–Bi 174°). Through its 6 O, Bi2 shares faces with 8 Ba, and corners with 2 Ba and 4 Bi (Bi–O–Bi 178 to 180°). Through its 6 O, Bi3 shares faces with 8 Ba, and corners with 6 Bi (Bi–O–Bi 174 to 180°).", "Any gap is under 0.05 eV, as the valence and conduction bands touch or nearly do.", "With spin–orbit coupling it has no gap, as the valence and conduction bands touch.", "By the formula's charges, its Bi has a partly filled s shell, so in the real crystal those ions may split into two valences, and have no moments. In our tests the lowest forms of BaBiO₃, SrBiO₃ and BiO₂ had two Bi sites and no moments."]}, "run_times": {"relaxation_and_ground_state": ["The learned potential PET-MAD, first guess at the structure, which DFT may not use (19 atoms): 13 s on 4 vCPUs (Intel Xeon).", "r²SCAN single point, 4 runs (19 atoms): from 28 s (32 k-points, spin-polarised) to 36 s (64 k-points, spin-polarised, light settings) on 4 vCPUs (AMD EPYC), summing to 2.0 min.", "r²SCAN single point, 11 runs (spin-polarised): from 11 s (19 atoms, 72 k-points, light settings) to 80 s (38 atoms, 128 k-points) on 16 vCPUs (AMD EPYC), summing to 5.2 min.", "r²SCAN relaxation, 3 runs (spin-polarised): from 53 s (19 atoms, 36 k-points, 11 steps) to 2.6 min (38 atoms, 128 k-points, 6 steps) on 16 vCPUs (AMD EPYC), summing to 4.3 min.", "r²SCAN single point with band energies, 3 runs (38 atoms, 128 k-points, spin-polarised): from 74 s (bands at 15 k-points) to 2.7 min (bands at 80 k-points) on 16 vCPUs (AMD EPYC), summing to 5.8 min.", "r²SCAN single point with density of states (38 atoms, 32 k-points, 256-point k-mesh for the density of states, spin-polarised): 1.8 min on 16 vCPUs (AMD EPYC).", "r²SCAN+SOC single point with density of states (38 atoms, 32 k-points, 256-point k-mesh for the density of states): 22 min on 16 vCPUs (AMD EPYC).", "r²SCAN+SOC single point with band energies (38 atoms, 32 k-points, bands at 11 k-points): 9.0 min on 16 vCPUs (AMD EPYC).", "Together these used 13 vCPU-hours."]}}